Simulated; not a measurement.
{"formula": "PtInTe", "space_group": "Pca2_1", "property": "optical response and colour of a metal", "method": {"name": "r²SCAN", "program": "dft", "known_error": "In our tests on 21 metals, its reflectance near 633 nm missed the measured one by 4 percentage points in the median, but by 19 to 28 in copper, TiN and AuAl₂, and in an earlier test by 38 in VN."}, "notes": ["The spectrum is that of independent particles, without local fields or spin–orbit coupling. The free electrons' damping isn't calculated, but taken as 0.1 eV. The transitions between bands are smeared by 0.1 eV, and their lifetimes, which would smooth peaks and dips, are left out.", "A reflectance is a flat surface's at normal incidence, and the colour is that of its mirror reflection in daylight. They and ε are means over polarisations. The film is free-standing and has that mean ε, and the sunlight is AM1.5G. The sphere is far smaller than the wavelength, and a value for a range is a mean over photon energy. The dip is the lowest clear local minimum from 390 to 750 nm, and its place is only rough.", "The lowest plasmon is taken as the first energy at which ε₁ rises through zero with an ε₂ under 2, or under 5 if that zero is sharp. The strongest peak of energy loss can lie far higher. Over 8 eV ε₁ often grazes zero, so the plasmon can be many eV wide, and another zero could have counted. Its energy hasn't been tested against measurement."], "caution": "The crystal's structure or ground state is in some doubt; see the notes after the results.", "values": {"unscreened_plasma_energy_of_free_electrons_eV": 3.86, "least_unscreened_plasma_energy_over_polarisations_eV": 2.7, "polarisation_of_plasmon_and_onset": "along b", "lowest_plasmon_eV": 14.46, "interband_onset_eV": null, "reflectance_percent": {"450 nm": 49, "550 nm": 50, "633 nm": 44, "650 nm": 44}, "permittivity_at_633_nm": {"ε1": 10, "ε2": 15}, "dip_in_reflectance": {"wavelength_nm": 670, "reflectance_percent": 43}, "interband_ε2": {"0.5 eV": 50, "0.75 eV": 32, "1 eV": 22, "1.25 eV": 14, "1.5 eV": 12, "2 eV": 16, "3 eV": 20, "5 eV": 7.7}, "colour_CIELAB": {"L*": 75, "a*": -4, "b*": -1, "C*": 4}, "sunlight_absorbed_by_an_opaque_piece_percent": 47, "daylight_through_a_10_nm_film_percent": 23, "width_of_hyperbolic_range_eV": 0.0, "absorption_of_a_small_sphere_in_water_um2_per_um3": {"400 to 700 nm": 12, "700 to 1350 nm": 7.1}, "mean_interband_ε2_from_800_to_2500_nm": 24}, "structure": {"cell": {"a": 6.737, "b": 6.259, "c": 6.703}, "sites": [["Pt", "4a", 0.0086, 0.2401, 0], ["In", "4a", 0.1516, 0.6304, 0.1417], ["Te", "4a", 0.1241, 0.1412, 0.3704]], "relaxed_in": "r²SCAN", "starting_structure": "a calculated one from the Alexandria database"}, "ground_state": {"method": "r²SCAN", "program": "dft", "energy_above_hull_meV_per_atom": 110, "magnetic_order": "none"}, "notes_on_the_results": {"notes": ["The free electrons' plasma energy is 3.86 eV (2.7 along a, 5.2 along b and 3.3 along c). The plasmon is given for light polarised along b, where the crystal conducts best. That polarisation's ε₁ first rises through zero at 1.81 eV, but with an ε₂ of 10 that is too damped to count as a plasmon. The lowest zero that is sharp, or has little loss, is the plasmon at 14.46 eV.", "Up to 8 eV, the mean ε₂ of the transitions between bands has a local peak of 21 at 2.3 eV. For light polarised along b, the ε₂ of the transitions between bands is already over 1 at 0.3 eV, the lowest energy that is looked at, so no onset is given. A clear window, in which it stays under 1 just above the plasmon, is looked for only where the plasmon lies under 5 eV.", "At 633 nm, depending on the polarisation, it reflects 46% along a, 40% along b and 47% along c, a contrast of 7 points.", "The absorption of a small sphere of it in water has no strong, clear peak between 0.5 and 5 eV, but rises to 67 μm² per μm³ by 5 eV. The sphere's plasmon needs ε₁ near −3.5 and a small ε₂.", "From 1.14 eV to 1.81 eV, ε₁ is negative for one polarisation and positive for another, and that is the widest of several such stretches. But to count as hyperbolic it has to be larger in size than ε₂ in both, and no such range is 0.05 eV wide. Within that stretch it comes nearest at 1.47 eV, where ε is 7.9 + 10i along a, −8.9 + 12i along b and 8.0 + 15i along c.", "The remaining notes are on the crystal's structure and ground state.", "The crystal lies 110 meV per atom above another structure of this formula, one built by analogy in space group Pbca."]}, "run_times": {"this_property": ["r²SCAN single point with independent-particle optics (12 atoms, 240 k-points, 120-point k-mesh for the optics, 195 bands, k·p interpolation between the k-points): 4.8 min on 4 vCPUs (Intel Xeon)."]}}